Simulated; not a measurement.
{"formula": "Mg2Rh5B2As", "space_group": "P4/mbm", "property": "orbital make-up of the electronic states", "method": {"name": "r²SCAN, with Löwdin's projections of the states", "program": "our DFT code", "known_error": "In our tests on 61 crystals, our DFT code and VASP agreed within 0.05 eV on a centre and 1 point on a share nine times in ten, but another choice of orbitals often changes a share by 10 to 60% of itself, and typically moves a centre by 0.1 eV, or by 0.3 for an early metal's d and 0.7 for a metal's p."}, "notes": ["Our DFT code projects the states on free atoms' orbitals, made orthogonal by Löwdin's method, and our own script averages over energy, so counts and shares are approximate.", "A shell's centre is the mean energy of the middle 80% of its filled states, over all its element's atoms, and its marks are the means around their 10% and 90% points. Its count includes its share of the bonds, so a formally empty shell has one too.", "Energies are from the Fermi level, and states are counted down to −12 eV, or −17 for B 2p, As 4s and As 4p. A shell may have gaps between its marks, so its centre is a mean and needn't be a level. Weight in a distant band can pull a mark far out, and the centre too.", "Densities of states are of both spins, and are converged to about 5%, except beside narrow peaks and in dips. Those at the Fermi level are averaged over about 0.1 eV, so beside a steep edge they take in its tail.", "The rest of the states lies in shells that aren't named, such as most elements' outer s, or in no orbital, as between the atoms. Most metals' empty p shells aren't projected on, so their neighbours' counts and shares take in part of that weight."], "structure": {"cell": {"a": 9.319, "c": 2.949}, "sites": [["Mg", "4g", 0.1738, 0.6738, 0], ["Rh", "2c", 0, 0.5, 0.5], ["Rh", "8j", 0.0736, 0.2143, 0.5], ["B", "4g", 0.3749, 0.8749, 0], ["As", "2a", 0, 0, 0]], "relaxed_in": "r²SCAN", "starting_structure": "a calculated one from the Open Quantum Materials Database"}, "values": {"filled_shells": {"Rh 4d": {"electrons_per_atom": 8.4, "centre_eV": -3.25, "lower_mark_eV": -5.9, "upper_mark_eV": -1.4}, "B 2p": {"electrons_per_atom": 2.5, "centre_eV": -4.9, "lower_mark_eV": -6.8, "upper_mark_eV": -1.8}, "As 4s": {"electrons_per_atom": 1.6, "centre_eV": -12.54, "lower_mark_eV": -14.0, "upper_mark_eV": -6.0}, "As 4p": {"electrons_per_atom": 3.5, "centre_eV": -5.23, "lower_mark_eV": -7.5, "upper_mark_eV": -1.6}}, "states_at_the_fermi_level_per_eV_per_atom": 0.39, "mean_states_per_eV_per_atom_in_ranges_from_the_fermi_level": {"−1.5 to 0 eV": 0.41, "−0.3 to 0 eV": 0.31, "0 to 0.3 eV": 0.44, "0 to 1.5 eV": 0.39}, "shares_at_the_fermi_level_percent": {"Rh 4d": 70, "As 4p": 11, "B 2p": 6, "As 4s": 4, "the rest": 10}, "states_at_the_fermi_level_per_eV_per_atom_of_its_element": {"Rh 4d": 0.55, "B 2p": 0.11, "As 4s": 0.15, "As 4p": 0.41}}, "ground_state": {"method": "r²SCAN", "program": "our DFT code", "energy_above_hull_meV_per_atom": 0, "magnetic_order": "none"}, "notes_on_the_results": {"notes": ["Within 1.5 eV of the Fermi level the density of states, per eV and atom and averaged over about 0.1 eV, is highest (1.04) at the lower end of that range. Within 1.5 eV of the Fermi level it is lowest (0.24) at −0.50 eV."]}, "run_times": {"this_property": ["Our DFT code, r²SCAN single point with density of states (20 atoms, 192 k-points, 1,078-point k-mesh for the density of states): 39 s on 16 vCPUs (Intel Xeon)."]}}